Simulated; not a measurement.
{"formula": "BaMg3Al2", "space_group": "C2/m", "property": "plasma frequency and Fermi velocity", "method": {"name": "r²SCAN", "program": "The DFT code and BoltzTraP2 26.3.1", "known_error": "In our tests on 28 metals, its plasma frequencies missed the measured ones by 13% in the median and were mostly too high, most of all in the magnets Fe and FeSn, at 1.7 and 2.6 times the measured."}, "notes": ["BoltzTraP2 interpolated the bands from 1411 irreducible k-points. The sums over the Fermi surface are at 300 K, without spin–orbit coupling. The plasma frequency is Drude's, unscreened. All electrons are taken to have one mean free path λ, which isn't calculated. Correlations that make electrons heavier are left out."], "structure": {"cell": {"a": 17.241, "b": 4.706, "c": 8.783, "beta": 114.16}, "sites": [["Ba", "4i", 0.154, 0, 0.0758], ["Mg", "4i", 0.0342, 0, 0.3584], ["Mg", "4i", 0.3199, 0, 0.5548], ["Mg", "4i", 0.4088, 0, 0.3248], ["Al", "4i", 0.1833, 0, 0.6694], ["Al", "4i", 0.4809, 0, 0.8418]], "relaxed_in": "r²SCAN", "starting_structure": "a calculated one from the Alexandria database"}, "values": {"plasma_frequency_eV": 3.32, "rms_fermi_velocity_1e5_m_per_s": 4.94, "resistivity_times_mean_free_path_1e-16_ohm_m2": 24.0, "lowest_plasma_frequency_eV": 2.43, "highest_plasma_frequency_eV": 3.95, "resistivity_times_mean_free_path_along_best_axis_1e-16_ohm_m2": 17.7, "resistivity_times_mean_free_path_along_worst_axis_1e-16_ohm_m2": 39.3}, "ground_state": {"method": "r²SCAN", "program": "dft", "energy_above_hull_meV_per_atom": 35, "magnetic_order": "none"}, "notes_on_the_results": {"notes": ["The plasma frequency is 3.95 eV along b, 3.39 at 4° from a and 2.43 at 4° from the normal to the ab plane, with a root mean square of 3.32. On their own k-mesh, these sums have 0.47 states per eV and atom at the Fermi level.", "The resistivity times λ is 17.7 × 10⁻¹⁶ Ω m² along b, 23.3 at 4° from a and 39.3 at 4° from the normal to the ab plane, with a harmonic mean of 24.0."]}, "run_times": {"this_property": ["r²SCAN single point with band energies, 7 runs (12 atoms, 144 k-points): from 10 s (bands at 72 k-points) to 45 s (bands at 1,411 k-points) on 16 vCPUs (AMD EPYC), summing to 2.1 min.", "BoltzTraP2, band interpolation and Boltzmann transport, 4 runs (12 atoms, 7 bands): from 3 s (481 irreducible k-points) to 10 s (1,411 irreducible k-points) on 4 vCPUs (AMD EPYC), summing to 21 s.", "Together these used 36 vCPU-minutes."]}}